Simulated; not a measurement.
{"formula": "Ca2Ni3CuAs4", "space_group": "P-4m2", "property": "electric field gradients and quadrupole couplings", "method": {"name": "r²SCAN", "program": "our DFT code", "known_error": "In our tests on 74 crystals, 83 quadrupole couplings of various elements lay typically 10% from the measured ones, and within 25% four times in five, though small ones can be far off."}, "notes": ["The gradients are for atoms at rest. Vzz is the tensor's principal value of largest size. A coupling is the size of eQVzz/h, for the isotope's tabulated quadrupole moment Q (Stone, IAEA, INDC(NDS)-0833, 2021). A site's number counts its element's sites in the structure's order."], "caution": "Some of these results are doubtful; see the notes after them.", "structure": {"cell": {"a": 4.136, "c": 9.632}, "sites": [["Ca", "2g", 0, 0.5, 0.2503], ["Ni", "1a", 0, 0, 0], ["Ni", "2g", 0, 0.5, 0.6195], ["Cu", "1b", 0.5, 0.5, 0], ["As", "1c", 0.5, 0.5, 0.5], ["As", "1d", 0, 0, 0.5], ["As", "2g", 0, 0.5, 0.8628]], "relaxed_in": "r²SCAN", "starting_structure": "a calculated one from the Alexandria database"}, "values": {"sites": {"Ca": {"Vzz_1e21_V_per_m2": 0.63, "asymmetry": 0.44, "isotope": "43Ca", "quadrupole_coupling_size_MHz": 0.626, "highest_NQR_line_MHz": 0.131}, "Ni1": {"Vzz_1e21_V_per_m2": null}, "Ni2": {"Vzz_1e21_V_per_m2": -1.95, "asymmetry": 0.31, "isotope": "61Ni", "quadrupole_coupling_size_MHz": 7.63, "highest_NQR_line_MHz": 3.88}, "Cu": {"Vzz_1e21_V_per_m2": 0.3, "asymmetry": 0.0, "Vzz_axis": "along c", "isotope": "63Cu", "quadrupole_coupling_size_MHz": 1.62, "highest_NQR_line_MHz": 0.808}, "As1": {"Vzz_1e21_V_per_m2": -12.5, "asymmetry": 0.0, "isotope": "75As", "quadrupole_coupling_size_MHz": 94.1, "highest_NQR_line_MHz": 47.1}, "As2": {"Vzz_1e21_V_per_m2": -12.8, "asymmetry": 0.0, "isotope": "75As", "quadrupole_coupling_size_MHz": 96.2, "highest_NQR_line_MHz": 48.1}, "As3": {"Vzz_1e21_V_per_m2": 1.06, "asymmetry": 0.47, "isotope": "75As", "quadrupole_coupling_size_MHz": 7.97, "highest_NQR_line_MHz": 4.13}}}, "ground_state": {"method": "r²SCAN", "program": "our DFT code", "energy_above_hull_meV_per_atom": 12, "magnetic_order": "none"}, "notes_on_the_results": {"notes": ["In 10²¹ V/m², Vzz comes out as +0.13 (asymmetry 0.00) at Ni1. That isn't given as a value, since it changes much with the k-points.", "At Cu, a coarser mesh of k-points changes the gradient by 10%.", "By Löwdin's projections, Cu's d orbitals hold 9.72 electrons, and dxy + dx²−y² − (dxz + dyz)/2 − dz² is +0.01, with z along the axis of Vzz. These counts move charge from anions to cations, so they compare only between sites with like neighbours, and to about 0.03 electron. A positive imbalance makes Vzz more positive, but uneven p orbitals, which aren't counted, often outweigh it.", "The gradient at Ni2 is less sure than the known error says. In our repeats of gradients over 0.3 × 10²¹ V/m² that passed our other checks, our DFT code's and VASP's sizes differed by over a quarter at 17 of 48 sites of Ni and 12 of 44 of Ir, against 4% of all others.", "At Ca, Ni2, As1, As2 and As3, a coarser mesh of k-points may change the gradient by up to a quarter, or by 0.04 × 10²¹ V/m² where it is small."]}, "run_times": {"this_property": ["Our DFT code, r²SCAN single point with electric field gradients (10 atoms, 2,352 k-points): 42 s on 16 vCPUs (AMD EPYC).", "Our DFT code, r²SCAN single point with electric field gradients (10 atoms, 1,152 k-points): 76 s on 4 vCPUs (AMD EPYC).", "Our DFT code, r²SCAN single point (10 atoms, 576 k-points): 59 s on 4 vCPUs (AMD EPYC).", "Together these used 20 vCPU-minutes."]}}